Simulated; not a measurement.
{"formula": "RaCl2", "space_group": "Fm-3m", "property": "relaxed structure and formation energy", "method": {"name": "r²SCAN+rVV10", "program": "dft", "known_error": "On compounds with a large volume per atom in our tests, it missed measured formation enthalpies by 0.06 eV per atom and volumes by 1.7% on average."}, "notes": ["A learned potential took the relaxation's first steps, and DFT finished it. No distortion of lower symmetry was looked for, except any that an order of spins or orbitals brings, so the crystal may be unstable against one.", "The values with spin–orbit coupling rest on a further run, with no atom moved. All the others leave it out.", "The hull is built from a list of measured and predicted phases of these elements, in the same method. Most of those were relaxed by a learned potential and then loosely by DFT, which in a few left the potential's cell as it was.", "The formation energy is relative to bcc Ra and Cl₂ molecules.", "Nearly all the compounds of Ra from which the hull is built are copies of like elements' compounds, so a missing competing phase is likelier than usual.", "Radium has no stable isotope, so this crystal is radioactive.", "The gap of a halide in r²SCAN+rVV10 is typically 25 to 35% too narrow, by our tests."], "values": {"formation_energy_eV_per_atom": -2.955, "energy_above_hull_meV_per_atom": 15, "cohesive_energy_eV_per_atom": 4.39, "band_gap_eV": 5.69, "gap_is_direct": false, "least_direct_gap_eV": 5.76, "density_g_per_cm3": 4.72, "volume_Å3_per_atom": 34.82, "magnetic_order": "none", "formation_energy_with_spin_orbit_eV_per_atom": -2.951, "band_gap_with_spin_orbit_eV": 5.66, "least_direct_gap_with_spin_orbit_eV": 5.67, "dimensions_of_bonding": 3, "is_polar": false, "nearest_neighbours_Å": {"Ra–Cl": 3.24}, "neighbours": {"Ra": "8 Cl at 3.24 Å [RaCl₈ cube]", "Cl": "4 Ra at 3.24 Å"}, "lowest_mixture_of_other_formulas": [{"formula": "Ra6Cl13", "space_group": "C2/c", "share_of_atoms": 0.974, "formation_energy_eV_per_atom": -2.748, "structure_is_by_analogy": true}, {"formula": "Ra", "share_of_atoms": 0.026}], "energy_above_that_mixture_meV_per_atom": -278}, "measured": ["Measured on RaCl2 (phase not stated): density 4.91 g/cm³ (monoclinic).", "Measured on RaCl2 (Pnma): density 4.91 g/cm³."], "structure": {"cell": {"a": 7.476}, "sites": [["Ra", "4a", 0, 0, 0], ["Cl", "8c", 0.25, 0.25, 0.25]], "relaxed_in": "r²SCAN+rVV10", "before_relaxation": {"source": "a guess, made by putting other elements into another crystal's structure, with its cell estimated from like compounds, by learned potentials and a fit to DFT's volumes", "space_group": "Fm-3m", "cell": {"a": 7.516}, "sites": [["Ra", "4a", 0, 0, 0], ["Cl", "8c", 0.25, 0.25, 0.25]]}}, "notes_on_the_results": {"notes": ["Through its 8 Cl, Ra shares edges with 12 Ra.", "The crystal lies 15 meV per atom above another structure of this formula, one built by analogy with a form of BaCl₂, in space group Pnma. That structure has a formation energy of −2.971 eV per atom and 31.1 Å³ per atom, and is listed with 12 atoms in its primitive cell. On its own mesh of k-points, that structure's gap is 5.7 eV in r²SCAN+rVV10.", "The relaxed crystal is itself among the listed phases, one built by analogy with a form of BaCl₂.", "No moments survive from a start with parallel spins.", "The band gap is indirect, from X to Γ. The least direct gap lies at Γ."]}, "run_times": {"relaxation_and_ground_state": ["The learned potential PET-MAD, first guess at the structure, which DFT may not use (3 atoms): 8 s on 4 vCPUs (AMD EPYC).", "r²SCAN+rVV10 single point, 3 runs (3 atoms): from 6 s (7×7×7 k-mesh) to 12 s (5×5×5 k-mesh, spin-polarised) on 4 vCPUs (AMD EPYC), summing to 24 s.", "r²SCAN+rVV10 relaxation (3 atoms, 5×5×5 k-mesh, 4 steps): 17 s on 4 vCPUs (AMD EPYC).", "r²SCAN+rVV10 single point with band energies, 2 runs (3 atoms, 5×5×5 k-mesh): 6 s (bands at 5 k-points) and 7 s (bands at 30 k-points) on 4 vCPUs (AMD EPYC).", "r²SCAN+rVV10+SOC single point with band energies (3 atoms, 4×4×4 k-mesh, bands at 7 k-points): 16 s on 4 vCPUs (AMD EPYC).", "Together these used 5.2 vCPU-minutes."]}}